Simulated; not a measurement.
{"formula": "La3Pt2Zn9", "space_group": "Immm", "property": "optical response and colour of a metal", "method": {"name": "r²SCAN", "program": "dft", "known_error": "In our tests on 21 metals, its reflectance near 633 nm missed the measured one by 4 percentage points in the median, but by 19 to 28 in copper, TiN and AuAl₂, and in an earlier test by 38 in VN."}, "notes": ["The spectrum is that of independent particles, without local fields or spin–orbit coupling. The free electrons' damping isn't calculated, but taken as 0.1 eV. The transitions between bands are smeared by 0.1 eV, and their lifetimes, which would smooth peaks and dips, are left out.", "A reflectance is a flat surface's at normal incidence, and the colour is that of its mirror reflection in daylight. They and ε are means over polarisations. The film is free-standing and has that mean ε, and the sunlight is AM1.5G. The sphere is far smaller than the wavelength, and a value for a range is a mean over photon energy.", "r²SCAN misplaces the f levels of La, so the transitions from or to them are unreliable.", "The lowest plasmon is taken as the first energy at which ε₁ rises through zero with an ε₂ under 2, or under 5 if that zero is sharp. The strongest peak of energy loss can lie far higher. Over 8 eV ε₁ often grazes zero, so the plasmon can be many eV wide, and another zero could have counted. Its energy hasn't been tested against measurement."], "values": {"unscreened_plasma_energy_of_free_electrons_eV": 3.64, "least_unscreened_plasma_energy_over_polarisations_eV": 2.84, "polarisation_of_plasmon_and_onset": "along a", "lowest_plasmon_eV": 12.86, "interband_onset_eV": null, "reflectance_percent": {"450 nm": 57, "550 nm": 59, "633 nm": 61, "650 nm": 61}, "permittivity_at_633_nm": {"ε1": -6.9, "ε2": 18}, "interband_ε2": {"0.5 eV": 90, "0.75 eV": 71, "1 eV": 50, "1.25 eV": 35, "1.5 eV": 24, "2 eV": 18, "3 eV": 9.9, "5 eV": 7.8}, "plasmonic_quality_−ε1/ε2_at_633_nm": 0.38, "colour_CIELAB": {"L*": 81, "a*": 1, "b*": 2, "C*": 2}, "sunlight_absorbed_by_an_opaque_piece_percent": 35, "daylight_through_a_10_nm_film_percent": 26, "width_of_hyperbolic_range_eV": 0.0, "absorption_of_a_small_sphere_in_water_um2_per_um3": {"400 to 700 nm": 19, "700 to 1350 nm": 4.5}, "mean_interband_ε2_from_800_to_2500_nm": 52}, "structure": {"cell": {"a": 4.365, "b": 9.165, "c": 13.303}, "sites": [["La", "2a", 0, 0, 0], ["La", "4i", 0, 0, 0.3103], ["Pt", "4h", 0, 0.2213, 0.5], ["Zn", "2d", 0.5, 0, 0.5], ["Zn", "8l", 0, 0.2832, 0.1242], ["Zn", "8l", 0, 0.3556, 0.3277]], "relaxed_in": "r²SCAN", "starting_structure": "a calculated one from the Alexandria database"}, "ground_state": {"method": "r²SCAN", "program": "dft", "energy_above_hull_meV_per_atom": 53, "magnetic_order": "none"}, "notes_on_the_results": {"notes": ["The free electrons' plasma energy is 3.64 eV (4.5 along a, 2.8 along b and 3.4 along c). The plasmon is given for light polarised along a, where the crystal conducts best. That polarisation's ε₁ first rises through zero at 4.19 eV, but with an ε₂ of 6.0 that is too damped to count as a plasmon. The lowest zero that is sharp, or has little loss, is the plasmon at 12.86 eV.", "For light polarised along a, the ε₂ of the transitions between bands is already over 1 at 0.3 eV, the lowest energy that is looked at, so no onset is given. A clear window, in which it stays under 1 just above the plasmon, is looked for only where the plasmon lies under 5 eV.", "At 633 nm, depending on the polarisation, it reflects 63% along a, 60% along b and 60% along c, a contrast of 3 points.", "The absorption of a small sphere of it in water has no strong, clear peak between 0.5 and 5 eV, but rises to 66 μm² per μm³ by 5 eV. The sphere's plasmon needs ε₁ near −3.5 and a small ε₂.", "From 4.13 eV to 5.03 eV, ε₁ is negative for one polarisation and positive for another, and that is the widest of several such stretches. But to count as hyperbolic it has to be larger in size than ε₂ in both, and no such range is 0.05 eV wide. Within that stretch it comes nearest at 4.60 eV, where ε is 1.7 + 7.0i along a, −2.1 + 7.1i along b and −2.1 + 9.1i along c."]}, "run_times": {"this_property": ["r²SCAN single point with independent-particle optics (14 atoms, 288 k-points, 144-point k-mesh for the optics, 215 bands, k·p interpolation between the k-points): 57 s on 16 vCPUs (AMD EPYC)."]}}